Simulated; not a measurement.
{"material": "amorphous SrO on GaN", "family": "amorphous insulators on GaN and silicon carbide", "design": {"channel": "GaN", "host": "Sr", "guest": null, "share": 0.2, "nitrogen": 0}, "what": "one periodic stack of amorphous SrO and GaN(0001), with two interfaces", "formula": "Ga120Sr53H18N120O62", "method": "Quenched from the melt with the learned potential PET-MAD, and partly relaxed in r²SCAN with the channel's inner planes held. The barriers use this stack's line-up, HSE06 edges for the channel, and dielectric-dependent PBE0 edges for the vibrating glass. The channel is two mirrored halves, whose backs are capped with hydrogen and face each other across a gap.", "check_against_measurements": {"summary": "Barriers for holes were compared with 18 photoemission values from three groups, mostly of simple oxides on GaN. A change of insulator within one group's values was 0.63 eV off, against 1.03 eV for predicting no change, but among the metal oxides alone it was hardly better than predicting no change. Barriers for electrons failed the same check (1.6 eV off, no better than no change), and oxynitrides, the interface's own dipole and the other properties are unchecked.", "properties": {"barrier for holes": {"bar": "missed, with an error in a change of 0.63 eV, where 0.5 was allowed and predicting no change gives 1.03", "least_change_taken_as_resolved": "0.65 eV"}}, "failed": {"barrier for electrons": "an error in a change of 1.63 eV, against a bar of 0.50 and 1.60 for predicting no change"}}, "known_limit": "Against 12 measured cases on GaN and SiC, ten of this method's conduction edges were within about 0.8 eV, as often high as low. MgO's was about 3 eV too low, and that of an oxide of Al and Ti 1.5 eV too high. So a change in the barrier for electrons between insulators was no better than predicting none.", "caveats": ["By our own rule, a cell is partly crystallised if its cations' strongest Bragg peak is over half a perfect crystal's. Glassy ones have 0.15 to 0.4 of it, and some lie between.", "The hybrid's gaps of these glasses can miss those of real films by about 2 eV either way. Silica's is 9.9 eV against a measured 8.9 (Afanas'ev and Stesmans, 2000), and MgO's barriers on GaN are 2.3 eV for holes and 0.1 for electrons, against a measured 1.2 and 2.8 (Supardan and colleagues, 2019)."], "quench_ps": 13.8, "partly_crystallised": false, "strongest_bragg_peak_of_the_cations": 0.464, "barriers_ev": {"electrons": 0.734, "holes": 0.237}, "r2scan_gap_at_one_k_point_ev": 1.837, "largest_force_left_ev_angstrom": 0.223, "structure_from_learned_potential": {"lattice_angstrom": [[9.567, 5.524, 0.0], [-9.567, 5.524, 0.0], [0.0, 0.0, 52.631]], "sites_fractional": [["Ga", 0.0021, 0.4893, 0.5352], ["Ga", 0.1675, 0.8343, 0.527], ["Ga", 0.0047, 0.0169, 0.5347], ["Ga", 0.1912, 0.343, 0.5352], ["Ga", 0.338, 0.6834, 0.5347], ["Ga", 0.3355, 0.1561, 0.5351], ["Ga", 0.5014, 0.5013, 0.5269], ["Ga", 0.6686, 0.8225, 0.5351], ["Ga", 0.5246, 0.0096, 0.5352], ["Ga", 0.6714, 0.3502, 0.5347], ["Ga", 0.8582, 0.6763, 0.5351], ["Ga", 0.8344, 0.1679, 0.5268], ["N", 0.1628, 0.6625, 0.521], ["N", 0.3461, 0.9959, 0.5211], ["N", 0.1776, 0.1716, 0.5216], ["N", 0.3413, 0.5169, 0.5201], ["N", 0.5108, 0.8381, 0.5216], ["N", 0.4962, 0.3293, 0.521], ["N", 0.6799, 0.6628, 0.521], ["N", 0.8294, 0.9959, 0.521], ["N", 0.6744, 0.1836, 0.5201], ["N", 0.8442, 0.5048, 0.5216], ["N", 0.0079, 0.8504, 0.5201], ["N", 0.013, 0.3294, 0.5211], ["Ga", 0.166, 0.6643, 0.4835], ["Ga", 0.3367, 0.0012, 0.4836], ["Ga", 0.1681, 0.1673, 0.4846], ["Ga", 0.3325, 0.5019, 0.4832], ["Ga", 0.5014, 0.8339, 0.4846], ["Ga", 0.4994, 0.3309, 0.4835], ["Ga", 0.6701, 0.6679, 0.4836], ["Ga", 0.8327, 0.9976, 0.4835], ["Ga", 0.6658, 0.1686, 0.4832], ["Ga", 0.8348, 0.5006, 0.4845], ["Ga", 0.9992, 0.8353, 0.4831], ["Ga", 0.0034, 0.3346, 0.4836], ["N", 0.0, 0.5, 0.4716], ["N", 0.1667, 0.8333, 0.4716], ["N", 0.0, 0.0, 0.4716], ["N", 0.1667, 0.3333, 0.4716], ["N", 0.3333, 0.6667, 0.4716], ["N", 0.3333, 0.1667, 0.4716], ["N", 0.5, 0.5, 0.4716], ["N", 0.6667, 0.8333, 0.4716], ["N", 0.5, 0.0, 0.4716], ["N", 0.6667, 0.3333, 0.4716], ["N", 0.8333, 0.6667, 0.4716], ["N", 0.8333, 0.1667, 0.4716], ["Ga", 0.0, 0.5, 0.4344], ["Ga", 0.1667, 0.8333, 0.4344], ["Ga", 0.0, 0.0, 0.4344], ["Ga", 0.1667, 0.3333, 0.4344], ["Ga", 0.3333, 0.6667, 0.4344], ["Ga", 0.3333, 0.1667, 0.4344], ["Ga", 0.5, 0.5, 0.4344], ["Ga", 0.6667, 0.8333, 0.4344], ["Ga", 0.5, 0.0, 0.4344], ["Ga", 0.6667, 0.3333, 0.4344], ["Ga", 0.8333, 0.6667, 0.4344], ["Ga", 0.8333, 0.1667, 0.4344], ["N", 0.1667, 0.6667, 0.4222], ["N", 0.3333, 1.0, 0.4222], ["N", 0.1667, 0.1667, 0.4222], ["N", 0.3333, 0.5, 0.4222], ["N", 0.5, 0.8333, 0.4222], ["N", 0.5, 0.3333, 0.4222], ["N", 0.6667, 0.6667, 0.4222], ["N", 0.8333, 1.0, 0.4222], ["N", 0.6667, 0.1667, 0.4222], ["N", 0.8333, 0.5, 0.4222], ["N", 0.0, 0.8333, 0.4222], ["N", 1.0, 0.3333, 0.4222], ["Ga", 0.1667, 0.6667, 0.3851], ["Ga", 0.3333, 1.0, 0.3851], ["Ga", 0.1667, 0.1667, 0.3851], ["Ga", 0.3333, 0.5, 0.3851], ["Ga", 0.5, 0.8333, 0.3851], ["Ga", 0.5, 0.3333, 0.3851], ["Ga", 0.6667, 0.6667, 0.3851], ["Ga", 0.8333, 1.0, 0.3851], ["Ga", 0.6667, 0.1667, 0.3851], ["Ga", 0.8333, 0.5, 0.3851], ["Ga", 0.0, 0.8333, 0.3851], ["Ga", 1.0, 0.3333, 0.3851], ["N", 0.0, 0.5, 0.3729], ["N", 0.1667, 0.8333, 0.3729], ["N", 0.0, 0.0, 0.3729], ["N", 0.1667, 0.3333, 0.3729], ["N", 0.3333, 0.6667, 0.3729], ["N", 0.3333, 0.1667, 0.3729], ["N", 0.5, 0.5, 0.3729], ["N", 0.6667, 0.8333, 0.3729], ["N", 0.5, 0.0, 0.3729], ["N", 0.6667, 0.3333, 0.3729], ["N", 0.8333, 0.6667, 0.3729], ["N", 0.8333, 0.1667, 0.3729], ["Ga", 0.0, 0.5, 0.3357], ["Ga", 0.1667, 0.8333, 0.3357], ["Ga", 0.0, 0.0, 0.3357], ["Ga", 0.1667, 0.3333, 0.3357], ["Ga", 0.3333, 0.6667, 0.3357], ["Ga", 0.3333, 0.1667, 0.3357], ["Ga", 0.5, 0.5, 0.3357], ["Ga", 0.6667, 0.8333, 0.3357], ["Ga", 0.5, 0.0, 0.3357], ["Ga", 0.6667, 0.3333, 0.3357], ["Ga", 0.8333, 0.6667, 0.3357], ["Ga", 0.8333, 0.1667, 0.3357], ["N", 0.1667, 0.6667, 0.3236], ["N", 0.3333, 1.0, 0.3236], ["N", 0.1667, 0.1667, 0.3236], ["N", 0.3333, 0.5, 0.3236], ["N", 0.5, 0.8333, 0.3236], ["N", 0.5, 0.3333, 0.3236], ["N", 0.6667, 0.6667, 0.3236], ["N", 0.8333, 1.0, 0.3236], ["N", 0.6667, 0.1667, 0.3236], ["N", 0.8333, 0.5, 0.3236], ["N", 0.0, 0.8333, 0.3236], ["N", 1.0, 0.3333, 0.3236], ["H", 0.3333, 1.0, 0.3042], ["H", 0.1667, 0.1667, 0.3042], ["H", 0.3333, 0.5, 0.3042], ["H", 0.5, 0.8333, 0.3042], ["H", 0.6667, 0.6667, 0.3042], ["H", 0.6667, 0.1667, 0.3042], ["H", 0.8333, 0.5, 0.3042], ["H", 0.0, 0.8333, 0.3042], ["H", 1.0, 0.3333, 0.3042], ["Ga", 0.0086, 0.5013, 0.0077], ["Ga", 0.164, 0.8334, 0.9974], ["Ga", 0.9939, 0.9945, 0.9968], ["Ga", 0.1925, 0.3345, 0.0005], ["Ga", 0.33, 0.6592, 0.9976], ["Ga", 0.3299, 0.1787, 0.0041], ["Ga", 0.5024, 0.4862, 0.0016], ["Ga", 0.6555, 0.8318, 0.9965], ["Ga", 0.4961, 0.0164, 0.999], ["Ga", 0.668, 0.3481, 0.0024], ["Ga", 0.8121, 0.6484, 0.0011], ["Ga", 0.8411, 0.1822, 0.9975], ["N", 0.1717, 0.6717, 0.0122], ["N", 0.3237, 0.0037, 0.0122], ["N", 0.1529, 0.156, 0.0137], ["N", 0.3433, 0.506, 0.0132], ["N", 0.4922, 0.8395, 0.0096], ["N", 0.5008, 0.328, 0.0162], ["N", 0.6591, 0.6698, 0.0124], ["N", 0.8276, 0.003, 0.0089], ["N", 0.6723, 0.1782, 0.0113], ["N", 0.8421, 0.501, 0.0141], ["N", 0.9879, 0.8221, 0.0097], ["N", 0.0167, 0.3367, 0.0115], ["Ga", 0.1705, 0.6705, 0.0497], ["Ga", 0.3322, 0.9999, 0.0492], ["Ga", 0.1637, 0.1645, 0.0501], ["Ga", 0.3345, 0.5014, 0.0497], ["Ga", 0.4994, 0.8341, 0.0477], ["Ga", 0.5, 0.3329, 0.0519], ["Ga", 0.6654, 0.6683, 0.0493], ["Ga", 0.8324, 0.9997, 0.0474], ["Ga", 0.6673, 0.1673, 0.0488], ["Ga", 0.8333, 0.5005, 0.0512], ["Ga", 0.9991, 0.8327, 0.048], ["Ga", 0.0017, 0.3306, 0.0497], ["N", 0.0, 0.5, 0.0615], ["N", 0.1667, 0.8333, 0.0615], ["N", 0.0, 0.0, 0.0615], ["N", 0.1667, 0.3333, 0.0615], ["N", 0.3333, 0.6667, 0.0615], ["N", 0.3333, 0.1667, 0.0615], ["N", 0.5, 0.5, 0.0615], ["N", 0.6667, 0.8333, 0.0615], ["N", 0.5, 0.0, 0.0615], ["N", 0.6667, 0.3333, 0.0615], ["N", 0.8333, 0.6667, 0.0615], ["N", 0.8333, 0.1667, 0.0615], ["Ga", 0.0, 0.5, 0.0987], ["Ga", 0.1667, 0.8333, 0.0987], ["Ga", 0.0, 0.0, 0.0987], ["Ga", 0.1667, 0.3333, 0.0987], ["Ga", 0.3333, 0.6667, 0.0987], ["Ga", 0.3333, 0.1667, 0.0987], ["Ga", 0.5, 0.5, 0.0987], ["Ga", 0.6667, 0.8333, 0.0987], ["Ga", 0.5, 0.0, 0.0987], ["Ga", 0.6667, 0.3333, 0.0987], ["Ga", 0.8333, 0.6667, 0.0987], ["Ga", 0.8333, 0.1667, 0.0987], ["N", 0.1667, 0.6667, 0.1109], ["N", 0.3333, 1.0, 0.1109], ["N", 0.1667, 0.1667, 0.1109], ["N", 0.3333, 0.5, 0.1109], ["N", 0.5, 0.8333, 0.1109], ["N", 0.5, 0.3333, 0.1109], ["N", 0.6667, 0.6667, 0.1109], ["N", 0.8333, 1.0, 0.1109], ["N", 0.6667, 0.1667, 0.1109], ["N", 0.8333, 0.5, 0.1109], ["N", 0.0, 0.8333, 0.1109], ["N", 1.0, 0.3333, 0.1109], ["Ga", 0.1667, 0.6667, 0.148], ["Ga", 0.3333, 1.0, 0.148], ["Ga", 0.1667, 0.1667, 0.148], ["Ga", 0.3333, 0.5, 0.148], ["Ga", 0.5, 0.8333, 0.148], ["Ga", 0.5, 0.3333, 0.148], ["Ga", 0.6667, 0.6667, 0.148], ["Ga", 0.8333, 1.0, 0.148], ["Ga", 0.6667, 0.1667, 0.148], ["Ga", 0.8333, 0.5, 0.148], ["Ga", 0.0, 0.8333, 0.148], ["Ga", 1.0, 0.3333, 0.148], ["N", 0.0, 0.5, 0.1602], ["N", 0.1667, 0.8333, 0.1602], ["N", 0.0, 0.0, 0.1602], ["N", 0.1667, 0.3333, 0.1602], ["N", 0.3333, 0.6667, 0.1602], ["N", 0.3333, 0.1667, 0.1602], ["N", 0.5, 0.5, 0.1602], ["N", 0.6667, 0.8333, 0.1602], ["N", 0.5, 0.0, 0.1602], ["N", 0.6667, 0.3333, 0.1602], ["N", 0.8333, 0.6667, 0.1602], ["N", 0.8333, 0.1667, 0.1602], ["Ga", 0.0, 0.5, 0.1974], ["Ga", 0.1667, 0.8333, 0.1974], ["Ga", 0.0, 0.0, 0.1974], ["Ga", 0.1667, 0.3333, 0.1974], ["Ga", 0.3333, 0.6667, 0.1974], ["Ga", 0.3333, 0.1667, 0.1974], ["Ga", 0.5, 0.5, 0.1974], ["Ga", 0.6667, 0.8333, 0.1974], ["Ga", 0.5, 0.0, 0.1974], ["Ga", 0.6667, 0.3333, 0.1974], ["Ga", 0.8333, 0.6667, 0.1974], ["Ga", 0.8333, 0.1667, 0.1974], ["N", 0.1667, 0.6667, 0.2096], ["N", 0.3333, 1.0, 0.2096], ["N", 0.1667, 0.1667, 0.2096], ["N", 0.3333, 0.5, 0.2096], ["N", 0.5, 0.8333, 0.2096], ["N", 0.5, 0.3333, 0.2096], ["N", 0.6667, 0.6667, 0.2096], ["N", 0.8333, 1.0, 0.2096], ["N", 0.6667, 0.1667, 0.2096], ["N", 0.8333, 0.5, 0.2096], ["N", 0.0, 0.8333, 0.2096], ["N", 1.0, 0.3333, 0.2096], ["H", 0.3333, 1.0, 0.2289], ["H", 0.1667, 0.1667, 0.2289], ["H", 0.3333, 0.5, 0.2289], ["H", 0.5, 0.8333, 0.2289], ["H", 0.6667, 0.6667, 0.2289], ["H", 0.6667, 0.1667, 0.2289], ["H", 0.8333, 0.5, 0.2289], ["H", 0.0, 0.8333, 0.2289], ["H", 1.0, 0.3333, 0.2289], ["Sr", 0.5397, 0.1851, 0.5934], ["Sr", 0.8714, 0.5182, 0.5938], ["Sr", 0.7905, 0.633, 0.7041], ["O", 0.2209, 0.8575, 0.6779], ["Sr", 0.2733, 0.779, 0.8223], ["O", 0.0081, 0.0832, 0.734], ["Sr", 0.3297, 0.0823, 0.6502], ["Sr", 0.9002, 0.191, 0.7654], ["Sr", 0.5417, 0.5195, 0.5917], ["Sr", 0.2438, 0.8835, 0.764], ["O", 0.4842, 0.0701, 0.9666], ["O", 0.5562, 0.1951, 0.678], ["Sr", 0.9942, 0.0797, 0.6485], ["O", 0.7699, 0.9717, 0.6213], ["O", 0.5264, 0.5837, 0.9002], ["O", 0.1747, 0.9546, 0.9097], ["Sr", 0.3297, 0.4112, 0.6497], ["O", 0.3245, 0.0795, 0.7315], ["O", 0.9985, 0.747, 0.7347], ["O", 0.8652, 0.2449, 0.9644], ["O", 0.3411, 0.7452, 0.9031], ["O", 0.7619, 0.6302, 0.6215], ["O", 0.2877, 0.3881, 0.5661], ["O", 0.3224, 0.7305, 0.5677], ["Sr", 0.1129, 0.3046, 0.7053], ["O", 0.5593, 0.5316, 0.679], ["Sr", 0.6612, 0.081, 0.6493], ["O", 0.1435, 0.3226, 0.7851], ["Sr", 0.1175, 0.9765, 0.7049], ["O", 0.4397, 0.9638, 0.7949], ["O", 0.8527, 0.9687, 0.9006], ["O", 0.8841, 0.8586, 0.6781], ["O", 0.6285, 0.8029, 0.9619], ["Sr", 0.875, 0.1864, 0.5914], ["Sr", 0.3274, 0.7485, 0.6492], ["O", 0.1332, 0.9956, 0.7877], ["Sr", 0.6052, 0.1363, 0.8266], ["O", 0.7008, 0.4394, 0.732], ["Sr", 0.5385, 0.8513, 0.5938], ["O", 0.6422, 0.268, 0.8672], ["Sr", 0.8195, 0.0232, 0.9421], ["Sr", 0.9319, 0.8862, 0.7634], ["O", 0.9891, 0.0635, 0.5677], ["Sr", 0.4039, 0.8409, 0.9444], ["O", 0.6549, 0.7606, 0.568], ["O", 0.2745, 0.9511, 0.852], ["O", 0.1026, 0.9617, 0.6212], ["Sr", 0.6058, 0.8382, 0.8895], ["O", 0.4852, 0.2672, 0.92], ["O", 0.8941, 0.5303, 0.6775], ["Sr", 0.2852, 0.5188, 0.8847], ["Sr", 0.9857, 0.7907, 0.9363], ["Sr", 0.0699, 0.377, 0.8236], ["O", 0.6372, 0.0586, 0.9155], ["Sr", 0.4869, 0.5491, 0.9442], ["Sr", 0.4523, 0.9811, 0.7071], ["Sr", 0.205, 0.1847, 0.5938], ["O", 0.0949, 0.2977, 0.6214], ["O", 0.3331, 0.3202, 0.9776], ["O", 0.0144, 0.9997, 0.9624], ["O", 0.6593, 0.9928, 0.8533], ["O", 0.0047, 0.4225, 0.7352], ["Sr", 0.4657, 0.3171, 0.7107], ["O", 0.3574, 0.7597, 0.7346], ["Sr", 0.9976, 0.7483, 0.6487], ["Sr", 0.79, 0.9888, 0.7039], ["O", 0.1272, 0.6442, 0.786], ["Sr", 0.5645, 0.9134, 0.7652], ["O", 0.6856, 0.0814, 0.7323], ["Sr", 0.4467, 0.0748, 0.8887], ["O", 0.5585, 0.8591, 0.6784], ["Sr", 0.9059, 0.5332, 0.7615], ["O", 0.6214, 0.0551, 0.5661], ["Sr", 0.9931, 0.4125, 0.6494], ["O", 0.3276, 0.417, 0.7306], ["O", 0.1051, 0.6394, 0.6215], ["O", 0.3228, 0.0955, 0.5681], ["O", 0.4291, 0.9647, 0.6217], ["O", 0.2947, 0.6001, 0.9641], ["O", 0.6687, 0.4916, 0.9781], ["Sr", 0.8355, 0.0146, 0.8249], ["Sr", 0.2365, 0.2093, 0.7599], ["Sr", 0.0518, 0.4588, 0.9386], ["O", 0.1794, 0.8293, 0.9632], ["Sr", 0.2166, 0.0937, 0.827], ["O", 0.7693, 0.296, 0.6216], ["Sr", 0.6654, 0.251, 0.9424], ["O", 0.7715, 0.9342, 0.7818], ["O", 0.2211, 0.5293, 0.6781], ["Sr", 0.2063, 0.5182, 0.5935], ["Sr", 0.6608, 0.7456, 0.6495], ["O", 0.9885, 0.4278, 0.5681], ["O", 0.4388, 0.3061, 0.6219], ["Sr", 0.2272, 0.5308, 0.7606], ["O", 0.8997, 0.545, 0.9194], ["Sr", 0.1553, 0.7532, 0.8825], ["Sr", 0.6591, 0.4114, 0.6498], ["Sr", 0.7786, 0.3036, 0.7081], ["Sr", 0.1167, 0.6446, 0.706], ["O", 0.6557, 0.3972, 0.5677], ["Sr", 0.6582, 0.4546, 0.8936], ["O", 0.4357, 0.628, 0.6217], ["Sr", 0.8109, 0.1882, 0.8821], ["O", 0.1863, 0.5864, 0.8515], ["O", 0.0653, 0.1634, 0.8465], ["O", 0.2129, 0.19, 0.6763], ["O", 0.0822, 0.3283, 0.9066], ["O", 0.888, 0.1929, 0.6774], ["Sr", 0.4334, 0.6315, 0.7045], ["Sr", 0.2853, 0.1006, 0.9461], ["Sr", 0.0841, 0.1127, 0.8909], ["Sr", 0.2096, 0.8541, 0.5915], ["Sr", 0.8723, 0.8509, 0.5931], ["O", 0.956, 0.722, 0.566], ["O", 0.8349, 0.2228, 0.8092]]}, "structure_after_r2scan": {"lattice_angstrom": [[9.567, 5.524, 0.0], [-9.567, 5.524, 0.0], [0.0, 0.0, 52.631]], "sites_fractional": [["Ga", 0.997, 0.4871, 0.5351], ["Ga", 0.1673, 0.8337, 0.5274], ["Ga", 0.0002, 0.0132, 0.5349], ["Ga", 0.1869, 0.3407, 0.5351], ["Ga", 0.3335, 0.6798, 0.5349], ["Ga", 0.3304, 0.154, 0.5351], ["Ga", 0.5007, 0.5005, 0.5275], ["Ga", 0.6635, 0.8203, 0.5351], ["Ga", 0.52, 0.0072, 0.5351], ["Ga", 0.6668, 0.3464, 0.5349], ["Ga", 0.8534, 0.6738, 0.5351], ["Ga", 0.8342, 0.1672, 0.5274], ["N", 0.1591, 0.6606, 0.5209], ["N", 0.3441, 0.9958, 0.5209], ["N", 0.1728, 0.169, 0.5215], ["N", 0.3397, 0.5146, 0.5204], ["N", 0.506, 0.8357, 0.5215], ["N", 0.4926, 0.3274, 0.5209], ["N", 0.6775, 0.6624, 0.5209], ["N", 0.8258, 0.9939, 0.5209], ["N", 0.673, 0.1812, 0.5204], ["N", 0.8394, 0.5022, 0.5215], ["N", 0.0063, 0.8479, 0.5204], ["N", 0.011, 0.3292, 0.5209], ["Ga", 0.1655, 0.6641, 0.4837], ["Ga", 0.3365, 0.0011, 0.4837], ["Ga", 0.1675, 0.167, 0.4847], ["Ga", 0.3325, 0.502, 0.4835], ["Ga", 0.5008, 0.8337, 0.4847], ["Ga", 0.4988, 0.3308, 0.4837], ["Ga", 0.6698, 0.6677, 0.4837], ["Ga", 0.8322, 0.9974, 0.4837], ["Ga", 0.6658, 0.1686, 0.4835], ["Ga", 0.8342, 0.5004, 0.4847], ["Ga", 0.9992, 0.8353, 0.4835], ["Ga", 0.0032, 0.3345, 0.4837], ["N", 0.0, 0.5, 0.4716], ["N", 0.1667, 0.8333, 0.4716], ["N", 0.0, 0.0, 0.4716], ["N", 0.1667, 0.3333, 0.4716], ["N", 0.3333, 0.6667, 0.4716], ["N", 0.3333, 0.1667, 0.4716], ["N", 0.5, 0.5, 0.4716], ["N", 0.6667, 0.8333, 0.4716], ["N", 0.5, 0.0, 0.4716], ["N", 0.6667, 0.3333, 0.4716], ["N", 0.8333, 0.6667, 0.4716], ["N", 0.8333, 0.1667, 0.4716], ["Ga", 0.0, 0.5, 0.4344], ["Ga", 0.1667, 0.8333, 0.4344], ["Ga", 0.0, 0.0, 0.4344], ["Ga", 0.1667, 0.3333, 0.4344], ["Ga", 0.3333, 0.6667, 0.4344], ["Ga", 0.3333, 0.1667, 0.4344], ["Ga", 0.5, 0.5, 0.4344], ["Ga", 0.6667, 0.8333, 0.4344], ["Ga", 0.5, 0.0, 0.4344], ["Ga", 0.6667, 0.3333, 0.4344], ["Ga", 0.8333, 0.6667, 0.4344], ["Ga", 0.8333, 0.1667, 0.4344], ["N", 0.1667, 0.6667, 0.4222], ["N", 0.3333, 1.0, 0.4222], ["N", 0.1667, 0.1667, 0.4222], ["N", 0.3333, 0.5, 0.4222], ["N", 0.5, 0.8333, 0.4222], ["N", 0.5, 0.3333, 0.4222], ["N", 0.6667, 0.6667, 0.4222], ["N", 0.8333, 1.0, 0.4222], ["N", 0.6667, 0.1667, 0.4222], ["N", 0.8333, 0.5, 0.4222], ["N", 0.0, 0.8333, 0.4222], ["N", 1.0, 0.3333, 0.4222], ["Ga", 0.1667, 0.6667, 0.3851], ["Ga", 0.3333, 1.0, 0.3851], ["Ga", 0.1667, 0.1667, 0.3851], ["Ga", 0.3333, 0.5, 0.3851], ["Ga", 0.5, 0.8333, 0.3851], ["Ga", 0.5, 0.3333, 0.3851], ["Ga", 0.6667, 0.6667, 0.3851], ["Ga", 0.8333, 1.0, 0.3851], ["Ga", 0.6667, 0.1667, 0.3851], ["Ga", 0.8333, 0.5, 0.3851], ["Ga", 0.0, 0.8333, 0.3851], ["Ga", 1.0, 0.3333, 0.3851], ["N", 0.0, 0.5, 0.3729], ["N", 0.1667, 0.8333, 0.3729], ["N", 0.0, 0.0, 0.3729], ["N", 0.1667, 0.3333, 0.3729], ["N", 0.3333, 0.6667, 0.3729], ["N", 0.3333, 0.1667, 0.3729], ["N", 0.5, 0.5, 0.3729], ["N", 0.6667, 0.8333, 0.3729], ["N", 0.5, 0.0, 0.3729], ["N", 0.6667, 0.3333, 0.3729], ["N", 0.8333, 0.6667, 0.3729], ["N", 0.8333, 0.1667, 0.3729], ["Ga", 0.0, 0.5, 0.3357], ["Ga", 0.1667, 0.8333, 0.3357], ["Ga", 0.0, 0.0, 0.3357], ["Ga", 0.1667, 0.3333, 0.3357], ["Ga", 0.3333, 0.6667, 0.3357], ["Ga", 0.3333, 0.1667, 0.3357], ["Ga", 0.5, 0.5, 0.3357], ["Ga", 0.6667, 0.8333, 0.3357], ["Ga", 0.5, 0.0, 0.3357], ["Ga", 0.6667, 0.3333, 0.3357], ["Ga", 0.8333, 0.6667, 0.3357], ["Ga", 0.8333, 0.1667, 0.3357], ["N", 0.1667, 0.6667, 0.3236], ["N", 0.3333, 1.0, 0.3236], ["N", 0.1667, 0.1667, 0.3236], ["N", 0.3333, 0.5, 0.3236], ["N", 0.5, 0.8333, 0.3236], ["N", 0.5, 0.3333, 0.3236], ["N", 0.6667, 0.6667, 0.3236], ["N", 0.8333, 1.0, 0.3236], ["N", 0.6667, 0.1667, 0.3236], ["N", 0.8333, 0.5, 0.3236], ["N", 0.0, 0.8333, 0.3236], ["N", 1.0, 0.3333, 0.3236], ["H", 0.3333, 1.0, 0.3042], ["H", 0.1667, 0.1667, 0.3042], ["H", 0.3333, 0.5, 0.3042], ["H", 0.5, 0.8333, 0.3042], ["H", 0.6667, 0.6667, 0.3042], ["H", 0.6667, 0.1667, 0.3042], ["H", 0.8333, 0.5, 0.3042], ["H", 0.0, 0.8333, 0.3042], ["H", 1.0, 0.3333, 0.3042], ["Ga", 0.0074, 0.4995, 0.0067], ["Ga", 0.158, 0.8295, 0.9971], ["Ga", 0.9919, 0.9938, 0.997], ["Ga", 0.1898, 0.3333, 0.9999], ["Ga", 0.328, 0.656, 0.9985], ["Ga", 0.3288, 0.1777, 0.0037], ["Ga", 0.5005, 0.4847, 0.0015], ["Ga", 0.6532, 0.8274, 0.9968], ["Ga", 0.4916, 0.0096, 0.9987], ["Ga", 0.6675, 0.3473, 0.0017], ["Ga", 0.8108, 0.6468, 0.0008], ["Ga", 0.8365, 0.1792, 0.9974], ["N", 0.1695, 0.67, 0.0123], ["N", 0.3208, 0.0013, 0.0118], ["N", 0.1527, 0.156, 0.0136], ["N", 0.3408, 0.502, 0.0136], ["N", 0.4906, 0.8361, 0.01], ["N", 0.5, 0.327, 0.0159], ["N", 0.6578, 0.6665, 0.0126], ["N", 0.825, 0.001, 0.0091], ["N", 0.6671, 0.1748, 0.0109], ["N", 0.8411, 0.4993, 0.014], ["N", 0.9853, 0.8215, 0.0101], ["N", 0.0134, 0.3341, 0.0112], ["Ga", 0.1696, 0.6699, 0.0495], ["Ga", 0.3316, 0.9997, 0.0488], ["Ga", 0.1637, 0.1647, 0.0499], ["Ga", 0.3343, 0.5009, 0.0498], ["Ga", 0.4991, 0.8338, 0.0478], ["Ga", 0.5, 0.3329, 0.0516], ["Ga", 0.6653, 0.6679, 0.0493], ["Ga", 0.8319, 0.9995, 0.0473], ["Ga", 0.6664, 0.1672, 0.0484], ["Ga", 0.8334, 0.5004, 0.0509], ["Ga", 0.9984, 0.8324, 0.0479], ["Ga", 0.0017, 0.3307, 0.0493], ["N", 0.0, 0.5, 0.0615], ["N", 0.1667, 0.8333, 0.0615], ["N", 0.0, 0.0, 0.0615], ["N", 0.1667, 0.3333, 0.0615], ["N", 0.3333, 0.6667, 0.0615], ["N", 0.3333, 0.1667, 0.0615], ["N", 0.5, 0.5, 0.0615], ["N", 0.6667, 0.8333, 0.0615], ["N", 0.5, 0.0, 0.0615], ["N", 0.6667, 0.3333, 0.0615], ["N", 0.8333, 0.6667, 0.0615], ["N", 0.8333, 0.1667, 0.0615], ["Ga", 0.0, 0.5, 0.0987], ["Ga", 0.1667, 0.8333, 0.0987], ["Ga", 0.0, 0.0, 0.0987], ["Ga", 0.1667, 0.3333, 0.0987], ["Ga", 0.3333, 0.6667, 0.0987], ["Ga", 0.3333, 0.1667, 0.0987], ["Ga", 0.5, 0.5, 0.0987], ["Ga", 0.6667, 0.8333, 0.0987], ["Ga", 0.5, 0.0, 0.0987], ["Ga", 0.6667, 0.3333, 0.0987], ["Ga", 0.8333, 0.6667, 0.0987], ["Ga", 0.8333, 0.1667, 0.0987], ["N", 0.1667, 0.6667, 0.1109], ["N", 0.3333, 1.0, 0.1109], ["N", 0.1667, 0.1667, 0.1109], ["N", 0.3333, 0.5, 0.1109], ["N", 0.5, 0.8333, 0.1109], ["N", 0.5, 0.3333, 0.1109], ["N", 0.6667, 0.6667, 0.1109], ["N", 0.8333, 1.0, 0.1109], ["N", 0.6667, 0.1667, 0.1109], ["N", 0.8333, 0.5, 0.1109], ["N", 0.0, 0.8333, 0.1109], ["N", 1.0, 0.3333, 0.1109], ["Ga", 0.1667, 0.6667, 0.148], ["Ga", 0.3333, 1.0, 0.148], ["Ga", 0.1667, 0.1667, 0.148], ["Ga", 0.3333, 0.5, 0.148], ["Ga", 0.5, 0.8333, 0.148], ["Ga", 0.5, 0.3333, 0.148], ["Ga", 0.6667, 0.6667, 0.148], ["Ga", 0.8333, 1.0, 0.148], ["Ga", 0.6667, 0.1667, 0.148], ["Ga", 0.8333, 0.5, 0.148], ["Ga", 0.0, 0.8333, 0.148], ["Ga", 1.0, 0.3333, 0.148], ["N", 0.0, 0.5, 0.1602], ["N", 0.1667, 0.8333, 0.1602], ["N", 0.0, 0.0, 0.1602], ["N", 0.1667, 0.3333, 0.1602], ["N", 0.3333, 0.6667, 0.1602], ["N", 0.3333, 0.1667, 0.1602], ["N", 0.5, 0.5, 0.1602], ["N", 0.6667, 0.8333, 0.1602], ["N", 0.5, 0.0, 0.1602], ["N", 0.6667, 0.3333, 0.1602], ["N", 0.8333, 0.6667, 0.1602], ["N", 0.8333, 0.1667, 0.1602], ["Ga", 0.0, 0.5, 0.1974], ["Ga", 0.1667, 0.8333, 0.1974], ["Ga", 0.0, 0.0, 0.1974], ["Ga", 0.1667, 0.3333, 0.1974], ["Ga", 0.3333, 0.6667, 0.1974], ["Ga", 0.3333, 0.1667, 0.1974], ["Ga", 0.5, 0.5, 0.1974], ["Ga", 0.6667, 0.8333, 0.1974], ["Ga", 0.5, 0.0, 0.1974], ["Ga", 0.6667, 0.3333, 0.1974], ["Ga", 0.8333, 0.6667, 0.1974], ["Ga", 0.8333, 0.1667, 0.1974], ["N", 0.1667, 0.6667, 0.2096], ["N", 0.3333, 1.0, 0.2096], ["N", 0.1667, 0.1667, 0.2096], ["N", 0.3333, 0.5, 0.2096], ["N", 0.5, 0.8333, 0.2096], ["N", 0.5, 0.3333, 0.2096], ["N", 0.6667, 0.6667, 0.2096], ["N", 0.8333, 1.0, 0.2096], ["N", 0.6667, 0.1667, 0.2096], ["N", 0.8333, 0.5, 0.2096], ["N", 0.0, 0.8333, 0.2096], ["N", 1.0, 0.3333, 0.2096], ["H", 0.3333, 1.0, 0.2289], ["H", 0.1667, 0.1667, 0.2289], ["H", 0.3333, 0.5, 0.2289], ["H", 0.5, 0.8333, 0.2289], ["H", 0.6667, 0.6667, 0.2289], ["H", 0.6667, 0.1667, 0.2289], ["H", 0.8333, 0.5, 0.2289], ["H", 0.0, 0.8333, 0.2289], ["H", 1.0, 0.3333, 0.2289], ["Sr", 0.5222, 0.1759, 0.5938], ["Sr", 0.8547, 0.5088, 0.5942], ["Sr", 0.7669, 0.6183, 0.7041], ["O", 0.1978, 0.8435, 0.6778], ["Sr", 0.2404, 0.7495, 0.8223], ["O", 0.9835, 0.067, 0.734], ["Sr", 0.3082, 0.0696, 0.6506], ["Sr", 0.8738, 0.1718, 0.7652], ["Sr", 0.5239, 0.5096, 0.5925], ["Sr", 0.219, 0.8656, 0.7641], ["O", 0.4698, 0.0483, 0.9659], ["O", 0.5332, 0.1814, 0.6781], ["Sr", 0.973, 0.0673, 0.6488], ["O", 0.7501, 0.9609, 0.6213], ["O", 0.502, 0.5659, 0.8999], ["O", 0.1673, 0.9471, 0.9094], ["Sr", 0.3081, 0.3987, 0.6502], ["O", 0.2994, 0.0636, 0.7316], ["O", 0.9734, 0.7298, 0.7343], ["O", 0.8515, 0.2375, 0.9642], ["O", 0.2521, 0.6621, 0.9092], ["O", 0.7418, 0.619, 0.6216], ["O", 0.2733, 0.3814, 0.5666], ["O", 0.3086, 0.722, 0.5675], ["Sr", 0.0881, 0.2889, 0.7056], ["O", 0.5353, 0.5176, 0.679], ["Sr", 0.6395, 0.0686, 0.6497], ["O", 0.1159, 0.3047, 0.7846], ["Sr", 0.0937, 0.9615, 0.7049], ["O", 0.4124, 0.9371, 0.796], ["O", 0.844, 0.9004, 0.9068], ["O", 0.8615, 0.8449, 0.6779], ["O", 0.6261, 0.7929, 0.9625], ["Sr", 0.8567, 0.1765, 0.5922], ["Sr", 0.3065, 0.7363, 0.6497], ["O", 0.1089, 0.9791, 0.7876], ["Sr", 0.5829, 0.0998, 0.8273], ["O", 0.6759, 0.4244, 0.7317], ["Sr", 0.5214, 0.842, 0.5942], ["O", 0.6119, 0.2449, 0.8662], ["Sr", 0.8121, 0.0157, 0.9426], ["Sr", 0.9084, 0.8681, 0.7628], ["O", 0.9755, 0.0554, 0.5675], ["Sr", 0.3667, 0.8154, 0.9436], ["O", 0.6394, 0.753, 0.5677], ["O", 0.2502, 0.9206, 0.8525], ["O", 0.0832, 0.951, 0.6212], ["Sr", 0.6143, 0.8228, 0.8909], ["O", 0.4694, 0.2486, 0.9195], ["O", 0.8705, 0.5161, 0.6774], ["Sr", 0.2541, 0.4842, 0.8846], ["Sr", 0.9575, 0.7865, 0.9332], ["Sr", 0.0476, 0.348, 0.8241], ["O", 0.6212, 0.0331, 0.9138], ["Sr", 0.473, 0.541, 0.9446], ["Sr", 0.4284, 0.9664, 0.7074], ["Sr", 0.1886, 0.1758, 0.5941], ["O", 0.0749, 0.2865, 0.6214], ["O", 0.331, 0.3188, 0.977], ["O", 0.0103, 0.0009, 0.9626], ["O", 0.663, 0.9751, 0.8549], ["O", 0.9781, 0.4046, 0.7351], ["Sr", 0.4407, 0.3019, 0.7109], ["O", 0.331, 0.7433, 0.7346], ["Sr", 0.9763, 0.736, 0.6491], ["Sr", 0.766, 0.9733, 0.704], ["O", 0.0984, 0.6284, 0.7852], ["Sr", 0.5382, 0.8933, 0.7651], ["O", 0.6607, 0.0638, 0.7324], ["Sr", 0.4144, 0.0551, 0.8884], ["O", 0.5347, 0.8453, 0.6783], ["Sr", 0.8791, 0.516, 0.7612], ["O", 0.6054, 0.0478, 0.5667], ["Sr", 0.972, 0.3997, 0.6498], ["O", 0.3018, 0.4018, 0.7307], ["O", 0.0855, 0.6282, 0.6215], ["O", 0.3072, 0.0874, 0.5678], ["O", 0.4087, 0.9534, 0.6217], ["O", 0.2875, 0.592, 0.9656], ["O", 0.6696, 0.491, 0.9774], ["Sr", 0.8251, 0.9937, 0.8237], ["Sr", 0.2112, 0.1921, 0.7601], ["Sr", 0.0431, 0.4639, 0.9343], ["O", 0.1567, 0.8157, 0.9629], ["Sr", 0.2015, 0.0676, 0.8271], ["O", 0.7495, 0.2849, 0.6217], ["Sr", 0.6458, 0.2237, 0.9413], ["O", 0.7441, 0.9107, 0.7812], ["O", 0.1982, 0.515, 0.6782], ["Sr", 0.1893, 0.509, 0.5938], ["Sr", 0.6392, 0.733, 0.6499], ["O", 0.9733, 0.42, 0.5677], ["O", 0.4189, 0.2949, 0.6219], ["Sr", 0.1986, 0.5132, 0.7606], ["O", 0.8911, 0.5458, 0.9126], ["Sr", 0.1082, 0.7097, 0.8828], ["Sr", 0.6381, 0.399, 0.6502], ["Sr", 0.7536, 0.2874, 0.7083], ["Sr", 0.0927, 0.6297, 0.7062], ["O", 0.642, 0.3885, 0.5675], ["Sr", 0.6356, 0.4382, 0.8929], ["O", 0.4159, 0.617, 0.6217], ["Sr", 0.7887, 0.1865, 0.8808], ["O", 0.1599, 0.5584, 0.8517], ["O", 0.0507, 0.1388, 0.8462], ["O", 0.1902, 0.1765, 0.6763], ["O", 0.0327, 0.2891, 0.9047], ["O", 0.8641, 0.1779, 0.6774], ["Sr", 0.4086, 0.6163, 0.7048], ["Sr", 0.2679, 0.0863, 0.9466], ["Sr", 0.0547, 0.0816, 0.8906], ["Sr", 0.1914, 0.844, 0.5922], ["Sr", 0.8549, 0.842, 0.5935], ["O", 0.9391, 0.7144, 0.5666], ["O", 0.8121, 0.1962, 0.8097]]}, "definitions": "The barrier for holes is the channel's valence edge less the insulator's, and that for electrons is the insulator's conduction edge less the channel's. By our own rule, the glass's valence edge passes over one filled level for every 20 anions, which in oxides usually puts it 0.2 to 0.7 eV under the highest, and with nitrogen can put it further. Its conduction edge passes over up to as many empty levels that are spread over fewer than ten atoms.", "run_times": ["r²SCAN and HSE06 on the channel's crystal (4 atoms): 11 s on 16 vCPUs (Intel Xeon).", "melt, quench and vibrations of the glass with PET-MAD, 6 runs (100 atoms): 852 to 1,405 s each on 4 vCPUs (AMD EPYC, Intel Xeon).", "r²SCAN relaxation of the glass in the DFT code, 6 runs (100 atoms): 129 to 1,080 s each on 16 vCPUs (AMD EPYC, Intel Xeon).", "levels of the glass in the DFT code, once with HSE06 and twice with dielectric-dependent PBE0, 6 runs (100 atoms): 289 to 394 s each on 16 vCPUs (AMD EPYC, Intel Xeon).", "melt and quench of the insulator on the channel with PET-MAD, 10 runs (283 atoms): 1,301 to 3,777 s each on 16 vCPUs (AMD EPYC).", "r²SCAN relaxation of the stack in the DFT code, 10 runs (373 atoms): 446 to 1,446 s each on 16 vCPUs (AMD EPYC, Intel Xeon)."]}